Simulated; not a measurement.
{"formula": "Cd2SnGeP4", "space_group": "I-4", "property": "point defect", "of": {"defect": "Er on Cd's site", "site": ["Cd", "2c", 0, 0.5, 0.25]}, "method": {"name": "HSE06 supercell at one k-point, with the atoms held where r²SCAN left them after a search in PBEsol, and corrected for its size, with the 4f electrons of Er held in the core, as many as Er³⁺ has", "program": "VASP 6.6.1, with our DFT code for the band gap and the permittivities, and pydefect 0.10.1 for the correction", "known_error": "This sort of defect wasn't checked systematically, but donors' levels deeper than 0.1 eV were 0.3 eV from measured ones on average, and anion vacancies' 0.5 eV; any level at which the 4f shell of Er gains or loses an electron is missing, and so is any charge that needs one."}, "notes": ["The 4f electrons of Er are held in the core, so any band edge, level or trapping that they would bring is left out.", "Only the nearest neighbours are listed, so longer bonds may be left out.", "A shallow level's depth isn't the hybrid's own, since the model takes its mass and permittivity from the study in r²SCAN."], "structure": {"cell": {"a": 5.845, "c": 11.227}, "sites": [["Cd", "2a", 0, 0, 0], ["Cd", "2c", 0, 0.5, 0.25], ["Sn", "2b", 0, 0, 0.5], ["Ge", "2d", 0, 0.5, 0.75], ["P", "8g", 0.2293, 0.2649, 0.6309]], "relaxed_in": "r²SCAN", "starting_structure": "a calculated one from the Open Quantum Materials Database"}, "values": {"host_band_gap_eV": 1.4, "stable_charges": [1, 0], "transition_levels": [{"charges": "+1/0", "above_valence_band_eV": 1.4, "below_conduction_band_eV": 0.0, "kind": "shallow donor"}]}, "ground_state": {"method": "r²SCAN", "program": "our DFT code", "energy_above_hull_meV_per_atom": 4, "magnetic_order": "none"}, "notes_on_the_results": {"notes": ["Charges from +1 to −3 were calculated, in a supercell of 48 atoms whose images lie 10.8 Å apart. There, at one mean-value k-point, away from Γ, VASP relaxed 17 defect structures with PBEsol, and then, with r²SCAN, the best at each charge that the defect held. A relaxation stops, often at its first step in the second functional, once it is predicted to gain under 4 meV more in the first or 8 meV in the second, and that gain is counted. One that runs out of steps may have up to 50 meV left. The size correction (after Kumagai and Oba) uses a static permittivity of 13.4. Of two sites it is on the one that is lowest at a charge of +1, by 0.08 eV in PBEsol. Its other charges were started only there, and on another site its levels may differ.", "VASP then ran HSE06 on two of the defect's structures and on the perfect cell, with the atoms held. Those are the states that were stable in r²SCAN or might become so, and the hybrid hasn't tested any other charge. The valence-band top is the perfect cell's highest level, moved by r²SCAN's step from its k-point to the true top, and the gap of 1.4 eV is HSE06's by our DFT code. These values leave out spin–orbit coupling, which hardly changes the ground state's gap.", "As the Fermi level rises through the gap, the defect's charge goes from +1 to 0. (+1/0) is shallow: no deeper state of its electron was found, and a hydrogen-like model with a calculated band mass of 0.11 free-electron masses binds it by under 0.01 eV. No negative state was found to be stable in the gap.", "Counting from the valence-band top, the study from r²SCAN's energies, in the same gap, has (+1/0) shallow, under 0.01 eV from the conduction-band bottom by a hydrogen-like model.", "At a charge of +1, it has 4 P at 2.69 Å, where Cd had 4 P at 2.59 Å.", "The remaining notes are on the crystal's structure and ground state.", "At its size, the gap in r²SCAN is typically 20 to 40% too narrow, by our tests, and can be under half the real one."]}, "run_times": {"this_property": ["Our DFT code, r²SCAN single point (8 atoms, 4×4×4 k-mesh): 6 s on 4 vCPUs (Intel Xeon 6975P-C).", "Our DFT code, HSE06 single point with band energies (8 atoms, 75 k-points, bands at 3 k-points): 63 s on 16 vCPUs (AMD EPYC).", "Our DFT code, r²SCAN single point with band energies (8 atoms, 5×5×5 k-mesh, bands at 4 k-points): 11 s on 4 vCPUs (AMD EPYC).", "Our DFT code, r²SCAN DFPT Γ-point phonons, permittivity and Born charges with their ground state (8 atoms, 128 k-points, further k-points of its own for the field's response): 97 s on 16 vCPUs (AMD EPYC).", "pydefect, finite-size charge corrections, 22 runs: 2 to 3 s each on 4 vCPUs, summing to 45 s.", "Its runs, timed or not, include those on the perfect crystal, and the semilocal search for the defect's structures."]}}